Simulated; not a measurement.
{"formula": "Na2PuTiSe4", "space_group": "P2/m", "property": "Bader charges", "method": {"name": "r²SCAN, with Bader's analysis of the density", "program": "our DFT code", "known_error": "In our tests on over 100 crystals, our DFT code's and VASP's mean charges of an element differed by 0.01 e in the median, and by about 0.3 e at most, in perchlorates, where our DFT code's match a calculation with all the electrons."}, "notes": ["A Bader charge is not an oxidation state: in a salt it's usually smaller, and in an alloy it also counts how the atoms share the space.", "Our own script averages the atoms' charges, and gives any maximum of the density on a bond between two like atoms of a non-metal or metalloid to those atoms.", "Electrons between the atoms, as in an electride, count as an atom's unless the density has a maximum there.", "The values leave out spin–orbit coupling.", "The remaining notes are on the crystal's structure and ground state.", "A partly filled 5f shell has several states in r²SCAN, and a calculation can end in one that is up to 0.1 eV per atom above the lowest, with another gap and another ranking of the magnetic orders.", "r²SCAN puts the filled 5f levels of plutonium too high and the empty ones too low, which can close a gap, and then makes its magnetic order unreliable.", "The ground state's two gaps alone don't show whether spin–orbit coupling has inverted the bands.", "r²SCAN can give a metal moments that are too large, or that the real one lacks, and can choose the wrong order."], "caution": "The crystal's structure or ground state is in some doubt; see the notes after the results.", "values": {"mean_charges_e": {"Na": 0.86, "Pu": 1.72, "Ti": 1.59, "Se": -1.26}, "mean_basin_volumes_Å3": {"Na": 9.5, "Pu": 20.4, "Ti": 11.6, "Se": 35.1}}, "structure": {"cell": {"a": 6.856, "b": 4.003, "c": 7.349, "beta": 108.26}, "sites": [["Na", "1a", 0, 0, 0], ["Na", "1e", 0.5, 0.5, 0], ["Pu", "1f", 0, 0.5, 0.5], ["Ti", "1g", 0.5, 0, 0.5], ["Se", "2m", 0.261, 0, 0.7322], ["Se", "2n", 0.2794, 0.5, 0.2827]], "relaxed_in": "r²SCAN", "starting_structure": "a calculated one from the Alexandria database"}, "ground_state": {"method": "r²SCAN", "program": "our DFT code", "energy_above_hull_meV_per_atom": 40, "magnetic_order": "ferromagnetic", "kind_of_order_is_decided_in_this_method": false}, "notes_on_the_results": {"notes": ["The remaining notes are on the crystal's structure and ground state.", "The ground state's moments on plutonium are the spins alone, without the orbital moments that spin–orbit coupling brings. The real moments on plutonium, and their order, may be quite different, or they may vanish.", "The magnetic order is undecided, since the lowest states are too close to rank with confidence.", "The gap depends on the order: in r²SCAN and on the same k-points, another state, with opposed spins and no net moment, has a gap of 0.36 eV.", "The ground state's bands, in r²SCAN, touch or overlap only slightly, and that functional can close a real gap."]}, "run_times": {"this_property": ["Our DFT code, r²SCAN single point with Bader charges (8 atoms, 480 k-points, spin-polarised): 1.8 min on 16 vCPUs (Intel Xeon)."]}}